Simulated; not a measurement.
{"formula": "Ba2TeSe2", "space_group": "I4/mmm", "property": "self-trapping of a carrier as a small polaron", "of": {"carrier": "hole"}, "method": {"name": "r²SCAN+rVV10 supercell at one k-point, searched from several distortions in PBEsol, with the carrier's self-interaction avoided by taking its energy from an orbital of the distorted, neutral cell and its forces from a run with a twentieth of it, and corrected for the cell's size", "program": "VASP 6.6.1, with our DFT code for the permittivities, and pydefect 0.10.1 for the correction", "known_error": "In 34 cases in oxides and halides, of which only three were free holes, it agreed with measurement on whether a carrier traps itself."}, "notes": ["A starting distortion around a single atom was calculated for Te and Se, and for no other element.", "The values leave out spin–orbit coupling.", "The remaining notes are on the crystal's structure and ground state.", "The gap in r²SCAN+rVV10 is typically 20 to 30% too narrow, by our tests."], "caution": "Some of these results are doubtful; see the notes after them.", "structure": {"cell": {"a": 4.527, "c": 16.624}, "sites": [["Ba", "4e", 0, 0, 0.3676], ["Te", "2a", 0, 0, 0], ["Se", "4e", 0, 0, 0.1709]], "relaxed_in": "r²SCAN+rVV10", "starting_structure": "a calculated one from the Alexandria database"}, "values": {"trapping_energy_eV": 0.0}, "ground_state": {"method": "r²SCAN+rVV10", "program": "our DFT code", "energy_above_hull_meV_per_atom": 30, "magnetic_order": "none"}, "notes_on_the_results": {"notes": ["The supercell has 50 atoms, and its images lie 11.0 Å apart. In that cell, at one mean-value k-point, away from Γ, VASP relaxed three starting distortions with PBEsol, and then with r²SCAN+rVV10 the two lowest that stayed localised and the likeliest that didn't. In r²SCAN+rVV10, at that k-point, the undistorted cell's highest filled orbital is 66% on Te and 30% on Se, counting only what lies within spheres about the atoms.", "No self-trapped hole was found. Held on and around one Te (one with 2 Se neighbours), it costs 0.04 eV more than a free hole at the valence-band top, and is on the verge of spreading out. So the trapping energy is given as 0, though that cost is within this method's error. A large polaron, wider than the cell, isn't ruled out."]}, "run_times": {"this_property": ["Our DFT code, r²SCAN single point, 2 runs (5 atoms): 6 s (75 k-points) and 6 s (243 k-points) on 4 vCPUs (AMD EPYC).", "Our DFT code, r²SCAN single point with band energies, 3 runs (5 atoms, 75 k-points): from 7 s (bands at 16 k-points) to 11 s (bands at 56 k-points) on 4 vCPUs (AMD EPYC), summing to 25 s.", "Our DFT code, r²SCAN DFPT Γ-point phonons, permittivity and Born charges with their ground state (5 atoms, 100 k-points, 600-point k-mesh for the density and further k-points of its own for the field's response): 98 s on 4 vCPUs (Intel Xeon).", "pydefect, finite-size charge corrections, 5 runs: 4 to 6 s each on 4 vCPUs (AMD EPYC), summing to 26 s."]}}